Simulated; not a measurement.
{"formula": "Hf2Ti4In3N3", "space_group": "C2/c", "property": "Bader charges", "method": {"name": "r²SCAN, with Bader's analysis of the density", "program": "our DFT code", "known_error": "In our tests on over 100 crystals, our DFT code's and VASP's mean charges of an element differed by 0.01 e in the median, and by about 0.3 e at most, in perchlorates, where our DFT code's match a calculation with all the electrons."}, "notes": ["A Bader charge is not an oxidation state: in a salt it's usually smaller, and in an alloy it also counts how the atoms share the space.", "Our own script averages the atoms' charges, and gives any maximum of the density on a bond between two like atoms of a non-metal or metalloid to those atoms.", "Electrons between the atoms, as in an electride, count as an atom's unless the density has a maximum there.", "The values leave out spin–orbit coupling."], "values": {"mean_charges_e": {"Hf": 1.54, "Ti": 1.38, "In": -0.89, "N": -1.98}, "mean_basin_volumes_Å3": {"Hf": 14.2, "Ti": 10.6, "In": 24.9, "N": 12.0}}, "structure": {"cell": {"a": 9.383, "b": 5.419, "c": 14.611, "beta": 102.37}, "sites": [["Hf", "8f", 0.0538, 0.0832, 0.9125], ["Ti", "8f", 0.1096, 0.4165, 0.0784], ["Ti", "8f", 0.2239, 0.4169, 0.4216], ["In", "4e", 0, 0.5623, 0.25], ["In", "8f", 0.1774, 0.094, 0.2503], ["N", "4c", 0.25, 0.25, 0], ["N", "8f", 0.0842, 0.2523, 0.5]], "relaxed_in": "r²SCAN", "starting_structure": "a calculated one from the Open Quantum Materials Database"}, "ground_state": {"method": "r²SCAN", "program": "our DFT code", "energy_above_hull_meV_per_atom": 10, "magnetic_order": "none"}, "run_times": {"this_property": ["Our DFT code, r²SCAN single point with Bader charges (24 atoms, 243 k-points): 70 s on 16 vCPUs (Intel Xeon)."]}}